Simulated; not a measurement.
{"formula": "Rb2SrZn2Se4", "space_group": "C2/m", "property": "relaxed structure and formation energy", "method": {"name": "r²SCAN+rVV10", "program": "dft"}, "notes": ["A learned potential took the relaxation's first steps, and DFT finished it. No distortion of lower symmetry was looked for, except any that an order of spins or orbitals brings, so the crystal may be unstable against one.", "The hull is built from a list of measured and predicted phases of these elements, in the same method. Most of those were relaxed by a learned potential and then loosely by DFT, which in a few left the potential's cell as it was.", "A label such as Se1 counts that element's sites, in the structure's order.", "Our list of phases has no other structure of this formula, so none was compared.", "The gap in r²SCAN+rVV10 is typically 20 to 30% too narrow, by our tests."], "values": {"formation_energy_eV_per_atom": -1.39, "energy_above_hull_meV_per_atom": 18, "cohesive_energy_eV_per_atom": 3.37, "band_gap_eV": 2.1, "gap_is_direct": false, "least_direct_gap_eV": 2.18, "density_g_per_cm3": 4.5, "volume_Å3_per_atom": 28.93, "magnetic_order": "none", "dimensions_of_bonding": 3, "is_polar": false, "nearest_neighbours_Å": {"Zn–Se": 2.39, "Sr–Se": 3.03, "Rb–Se": 3.45}, "neighbours": {"Rb": "7 Se at 3.45 to 3.78 Å", "Sr": "6 Se (4 at 3.03 and 2 at 3.17 Å) [SrSe₆ octahedron, angles 84 to 96°]", "Zn": "4 Se (1 at 2.39, 1 at 2.54 and 2 at 2.57 Å) [ZnSe₄ tetrahedron, angles 103 to 114°]", "Se1": "3 Zn (1 at 2.54 and 2 at 2.57 Å), 1 Sr at 3.17 Å and 3 Rb (2 at 3.57 and 1 at 3.78 Å)", "Se2": "1 Zn at 2.39 Å, 2 Sr at 3.03 Å and 4 Rb (2 at 3.45 and 2 at 3.53 Å)"}, "shortest_distances_of_other_pairs_Å": {"Zn–Zn": 3.19, "Sr–Zn": 3.56, "Rb–Zn": 3.91, "Rb–Rb": 3.92}, "lowest_mixture_of_other_formulas": [{"formula": "Rb2Zn3Se4", "space_group": "Ibam", "share_of_atoms": 0.5, "formation_energy_eV_per_atom": -1.075, "structure_is_by_analogy": true}, {"formula": "Rb2ZnSe2", "space_group": "Ibam", "share_of_atoms": 0.278, "formation_energy_eV_per_atom": -1.223, "structure_is_by_analogy": true}, {"formula": "SrSe", "space_group": "Fm-3m", "share_of_atoms": 0.222, "formation_energy_eV_per_atom": -2.388, "structure_is_from": "the Materials Project"}], "energy_above_that_mixture_meV_per_atom": 18}, "structure": {"cell": {"a": 16.198, "b": 4.202, "c": 8.162, "beta": 110.4}, "sites": [["Rb", "4i", 0.1271, 0, 0.545], ["Sr", "2a", 0, 0, 0], ["Zn", "4i", 0.3279, 0, 0.028], ["Se", "4i", 0.2086, 0, 0.1643], ["Se", "4i", 0.4723, 0, 0.244]], "relaxed_in": "r²SCAN+rVV10", "before_relaxation": {"source": "a calculated one from the Alexandria database", "space_group": "C2/m", "cell": {"a": 16.512, "b": 4.274, "c": 8.352, "beta": 110.57}, "sites": [["Rb", "4i", 0.1261, 0, 0.5494], ["Sr", "2a", 0, 0, 0], ["Zn", "4i", 0.328, 0, 0.0284], ["Se", "4i", 0.2086, 0, 0.1613], ["Se", "4i", 0.4728, 0, 0.2409]]}}, "notes_on_the_results": {"notes": ["Through its 6 Se, Sr shares edges with 2 Sr and 4 Zn, and corners with 2 Zn. Through its 4 Se, Zn shares edges with 2 Sr and 2 Zn, and corners with 1 Sr and 2 Zn (Zn–Se–Zn 110°). That count leaves out Rb.", "The formation energy is relative to bcc Rb, fcc Sr (ferromagnetic in r²SCAN+rVV10, unlike the real metal; the moments lower that metal by about 8 meV per Sr atom), hcp Zn and trigonal Se.", "No moments survive from a start with parallel spins.", "The band gap is indirect, from the zone-boundary point k = (1, 0, −0.5) to Γ. The least direct gap lies at Γ. Here k is in the reciprocal axes of the conventional cell."], "on_the_method": {"known_error": "On compounds with a large volume per atom in our tests, it missed measured formation enthalpies by 0.06 eV per atom and volumes by 1.7% on average. Its competing phases and elements may have used any of our builds. Put on one zero, their energies agreed within 0.13 meV per atom in nine of ten, but about one magnetic run in fifty ended in another state."}}, "run_times": {"relaxation_and_ground_state": ["The learned potential PET-MAD, first guess at the structure, which DFT may not use (9 atoms): 10 s on 4 vCPUs (AMD EPYC).", "r²SCAN+rVV10 single point, 2 runs (9 atoms): 10 s (36 k-points, spin-polarised) and 25 s (160 k-points) on 4 vCPUs (Intel Xeon).", "r²SCAN+rVV10 relaxation (9 atoms, 36 k-points, 5 steps): 9 s on 16 vCPUs (Intel Xeon).", "r²SCAN+rVV10 single point with band energies (9 atoms, 36 k-points, bands at 85 k-points): 11 s on 16 vCPUs (Intel Xeon).", "r²SCAN+rVV10 single point with band energies, 2 runs (9 atoms, 36 k-points): 8 s (bands at 11 k-points) and 10 s (bands at 21 k-points) on 4 vCPUs (Intel Xeon).", "Together these used 9.5 vCPU-minutes."]}}